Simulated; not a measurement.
{"formula": "YbFe2O4", "space_group": "C2/m", "property": "relaxed structure and ground state", "method": {"name": "r²SCAN+U (U = 2.5 eV on Fe)", "program": "dft", "in_general": "The crystal is relaxed with density functional theory in a plane-wave PAW code, using r²SCAN+U, with spin. That is r²SCAN, a meta-GGA functional, with Dudarev's U of 1.4 eV on Ti, 1 eV on V, 1 eV on Cr, 1.7 eV on Mn, 2.5 eV on Fe, 2.3 eV on Co, 2.4 eV on Ni, 2.7 eV on Mo and 3 eV on W. DFT starts from a learned potential's guess (PET-MAD or PET-OMat) where that lies near the starting structure, and from the starting structure too where the guess goes far. A few collinear magnetic orders are tried wherever a moment survives, and the relaxation keeps the starting symmetry unless such an order, or an order of the orbitals, lowers it. All this is at 0 K, for perfectly ordered crystals, without zero-point energy, spin–orbit coupling or long-range dispersion forces. Each U acts on the metal's d orbitals, made orthogonal to its neighbours' orbitals. Shinagawa et al. fitted the values to oxides' enthalpies and cathodes' voltages (2026, arXiv:2611.35542), and we refitted V's and Fe's to measured enthalpies, since theirs act on other orbitals and are too strong on these. With a U the d electrons can settle in several states. So where a magnetic ion's electrons have a choice of orbitals, or a magnet has little or no gap, the DFT code searches for the lowest state within the cell. Where its orbitals have less symmetry than the crystal, the atoms are free to follow. Bonding puts some charge into orbitals that are formally empty, most often under 0.4 of an electron for each orbital and spin, but up to about 0.75 in those that point at the anions around trivalent or tetravalent Mn or Ni. So a d shell's printed occupations add up to more than its ion's count, by about 0.3 for a divalent ion in an oxide, 1 for a trivalent one, 2 for a tetravalent one, and 2 to 4.5 where it is formally empty.", "caveats": ["r²SCAN binds trivalent Yb too weakly, by about 0.6 eV for each Yb atom beyond its usual error, and divalent YbCl₂ by 0.4, in our tests against measurement. It also puts Yb's filled 4f levels too high, which narrows the gap of a compound of divalent Yb or closes it.", "The reference energies of O₂, F₂, Cl₂ and each metal with a U, and most values of U, were fitted to measured formation enthalpies, which may have included this crystal's.", "Iron's U was chosen here to suit measured enthalpies, one measured voltage and the measured band gap of Fe₂O₃."]}, "notes": ["r²SCAN binds trivalent Yb too weakly, by about 0.6 eV for each Yb atom beyond its usual error, and divalent YbCl₂ by 0.4, in our tests against measurement. It also puts Yb's filled 4f levels too high, which narrows the gap of a compound of divalent Yb or closes it."], "caution": "Some of these results are doubtful; see the notes after them.", "values": {"volume_Å3_per_atom": 12.44, "density_g_per_cm3": 6.65, "formation_energy_eV_per_atom": -2.289, "band_gap_eV": 0.0, "magnetic_order": "ferrimagnetic", "net_spin_moment_μB_per_formula_unit": 0.0, "largest_atomic_spin_moment_μB": 3.84}, "structure": {"cell": {"a": 16.828, "b": 3.456, "c": 6.025, "beta": 96.27}, "sites": [["Yb", "2a", 0, 0, 0], ["Yb", "2d", 0, 0.5, 0.5], ["Fe", "4i", 0.1782, 0, 0.3903], ["Fe", "4i", 0.3217, 0, 0.104], ["O", "4i", 0.0641, 0, 0.353], ["O", "4i", 0.1965, 0, 0.0833], ["O", "4i", 0.308, 0, 0.4518], ["O", "4i", 0.4371, 0, 0.1489]], "relaxed_in": "r²SCAN+U (U = 2.5 eV on Fe)", "starting_structure": "a measured one from the Crystallography Open Database", "before_relaxation": {"space_group": "R-3m", "cell": {"a": 3.455, "c": 25.054}, "sites": [["Yb", "3a", 0, 0, 0], ["Fe", "6c", 0, 0, 0.215], ["O", "6c", 0, 0, 0.1292], ["O", "6c", 0, 0, 0.2925]]}}, "measured": ["Measured at an unlisted temperature, in space group R-3m: a = 3.455 Å and c = 25.054 Å (Kato et al., Zeitschrift für Kristallographie, 1975; COD 9008251). The relaxed volume is 0.9% larger. The relaxed crystal is less symmetric than the measured one: its cell's shape differs by strains of up to 0.7%, and its atoms are displaced by up to 0.12 Å. The measured crystal has half as many atoms in its primitive cell."], "notes_on_the_results": {"notes": ["Relaxed YbFe₂O₄: space group C2/m, 14 atoms in the primitive cell, 12.44 Å³ per atom, 6.65 g/cm³", "The crystal began in space group R-3m with 7 atoms in the primitive cell, and lost some of that symmetry.", "Neighbours: Yb1 and Yb2 have 6 O at 2.26 to 2.28 Å [YbO₆ octahedron, angles 80 to 100°]. Fe1 has 5 O (2 at 1.91, 2 at 1.97 and 1 at 2.18 Å) [FeO₅ trigonal bipyramid]. Fe2 has 5 O at 1.93 to 2.13 Å [FeO₅ trigonal bipyramid]. O1 and O4 have 1 Fe at 1.91 to 1.93 Å and 3 Yb at 2.26 to 2.28 Å. O2 has 4 Fe (1 at 1.91, 2 at 2.07 and 1 at 2.10 Å). O3 has 4 Fe (2 at 1.97, 1 at 2.13 and 1 at 2.18 Å). The shortest Fe–Fe distance is 3.12 Å, Yb–Yb 3.46 Å and Yb–Fe 3.58 Å.", "Formation energy: −2.289 eV per atom, from fcc Yb (space group Fm-3m), Fe's fitted energy and O₂'s fitted energy.", "Magnetism: ferrimagnetic, with no net moment. Fe spins are opposed in all of the Fe1–Fe2 pairs at 3.12 Å and in none of the Fe1–Fe1 pairs at 3.14 Å. The moments within atomic spheres, whose radii are about 0.4 of each atom's shortest bond and so grow with it, are Yb1 0.76, Yb2 0.73, Fe2 3.42, Fe1 −3.84, O3 −0.24, O4 0.08, O1 −0.13 μB.", "This is the lowest state found from 12 collinear starts. On the structure to which parallel spins first relaxed, rougher runs with fewer k-points give the states these energies in meV per Yb or Fe atom, by the share of pairs that are opposed: this order (1/3 of Fe–Fe at 3.11 Å, 2/3 at 6.29 Å, none of Yb–Yb at 3.47 Å and half of Fe–Yb at 3.59 Å), −14.6; 2/3 of Fe–Fe at 3.11 Å, 2/3 at 6.29 Å, none of Yb–Yb at 3.47 Å and half of Fe–Yb at 3.59 Å, −8.5; 1/3 of Fe–Fe at 3.11 Å, 2/3 at 6.29 Å, 2/3 of Yb–Yb at 3.47 Å and 1/3 of Fe–Yb at 3.59 Å, −1.9; Fe opposed to Yb (none of Fe–Fe at 3.11 Å, none at 6.29 Å, none of Yb–Yb at 3.47 Å and all of Fe–Yb at 3.59 Å), 0; all of Fe–Fe at 3.11 Å, none at 6.29 Å, none of Yb–Yb at 3.47 Å and all of Fe–Yb at 3.59 Å, +7.8. With each relaxed and with the full k-points, this state lies 29 meV per Yb or Fe atom below the state that parallel spins led to. Some spins of a parallel start turned over by themselves, so there is no relaxed parallel state to compare with. One of the rougher runs did end with its spins parallel, at +4.9 on the list's scale. The list leaves out further states, from +1.5 up.", "The state that parallel spins led to gains 18.6 meV per Yb or Fe atom by a distortion that changes the crystal's symmetry, to which an opposed order led, and the comparison allows for that. Much of that gain may come from another filling of the f orbitals, and not from the atoms' moves.", "Occupations of the d shells' natural orbitals, out of 1 for each spin, with U = 2.5 eV on Fe: Fe2, majority 1.00 × 2, 0.99 × 2, 0.98 and minority 0.81, 0.17, 0.08, 0.06 × 2; Fe1, majority 1.00 × 2, 0.99 × 3 and minority 0.27, 0.20, 0.17, 0.10 × 2.", "These electrons may settle in several states, and this is the lowest that a search found in this cell. Their orbitals have less symmetry than the starting structure, and the atoms were free to follow.", "Band gap (r²SCAN+U): none, so it is a metal. The density of states at the Fermi level, averaged over about 0.1 eV, is 0.56 per eV per atom. Its spin polarisation is 100%, in favour of the spin of the negative moments. It is a half-metal: the spin of the positive moments has a gap of 1.76 eV, with the Fermi level 1.33 eV above the gap's lower edge.", "Spin–orbit coupling: nothing is counted, since the run with it ended with other moments than the run without, which may or may not be the coupling's doing. In r²SCAN+U their gaps are none with it and none without it, on their own k-mesh.", "Spin moments in μB with the coupling (and without it, on the same k-mesh), given without their signs, and started from the ground state's own along c: Yb 0.68 (0.75), Fe 3.41 to 3.84 (3.42 to 3.84), O 0.01 to 0.24 (0.01 to 0.24), net 1.49 (0.00) per formula unit. Orbital moments aren't counted."]}, "run_times": {"this_calculation": ["r²SCAN+U single point, 12 runs: from 18 s (7 atoms, 243 k-points, light settings) to 4.8 min (7 atoms, 121 k-points, spin-polarised) on 4 vCPUs (AMD EPYC), summing to 20 min.", "r²SCAN+U single point, 11 runs (14 atoms, spin-polarised, light settings): from 13 s (120 k-points) to 5.2 min (144 k-points) on 16 vCPUs (AMD EPYC), summing to 31 min.", "r²SCAN+U single point, 2 runs (14 atoms, 540 k-points, spin-polarised): 11 to 12 min each on 32 vCPUs (AMD EPYC).", "r²SCAN+U search for the lowest filling of the orbitals, 2 runs (spin-polarised, light settings): 4.5 min (14 atoms, 25 k-points) and 5.5 min (7 atoms, 49 k-points) on 4 vCPUs (AMD EPYC).", "r²SCAN+U relaxation, 7 runs (spin-polarised): from 3.6 min (7 atoms, 578 k-points, 8 steps) to 54 min (14 atoms, 216 k-points, 10 steps) on 16 vCPUs, summing to 2.1 h.", "r²SCAN+U relaxation, 3 runs (14 atoms, 216 k-points, spin-polarised): from 15 min (10 steps) to 31 min (20 steps) on 32 vCPUs (AMD EPYC), summing to 68 min.", "r²SCAN+U relaxation, with its SCF unconverged, 5 runs (14 atoms, spin-polarised): from 1.9 min to 7.0 min (both of those: 216 k-points) on 16 vCPUs, summing to 19 min.", "r²SCAN+U single point, with its SCF unconverged, 2 runs (14 atoms, 540 k-points, spin-polarised): 4.5 to 4.6 min each on 16 vCPUs (AMD EPYC).", "r²SCAN+U single point with band energies, 3 runs (14 atoms, 540 k-points, spin-polarised): from 1.9 min (bands at 50 k-points) to 11 min (bands at 341 k-points) on 32 vCPUs (AMD EPYC), summing to 17 min.", "r²SCAN+U single point with band energies (14 atoms, 540 k-points, bands at 50 k-points, spin-polarised): 6.0 min on 16 vCPUs (Intel Xeon).", "r²SCAN+U single point with density of states (14 atoms, 135 k-points, 1,080-point k-mesh for the density of states, spin-polarised): 97 s on 16 vCPUs (Intel Xeon).", "r²SCAN+U+SOC single point with density of states, with its SCF unconverged (14 atoms, 135 k-points, 1,080-point k-mesh for the density of states): 5.0 min on 16 vCPUs (AMD EPYC).", "r²SCAN+U+SOC single point with density of states (14 atoms, 135 k-points, 1,080-point k-mesh for the density of states): 11 min on 32 vCPUs (Intel Xeon).", "Together these used 118 vCPU-hours."]}}